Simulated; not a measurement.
{"formula": "Sr5Ca3Mn7TiO24", "space_group": "Cm", "property": "effective masses", "method": {"name": "r²SCAN+U without spin–orbit coupling or phonons, as the bare bands' conductivity masses, averaged over each edge's carriers at 300 K", "program": "The DFT code and BoltzTraP2 26.3.1", "known_error": "We have no test on magnets, whose masses depend strongly on the functional and the U."}, "notes": ["A carrier's mass is the harmonic mean over directions.", "The distance to the next band is the least at one k-point, among the states within 0.1 eV of the edge.", "A density-of-states mass is that of one band with both spins which would hold as many carriers.", "The moments are held in their order, which a real crystal may have lost at 300 K. Another order, even of nearly the same energy, can halve or double a heavy mass.", "Values are capped at 50 mₑ. A heavier mass is only rough, and the interpolation's noise can make it far too light.", "The calculated cell is nearly 4 copies of a smaller one. That folds the bands, so the next band can be the same one, brought from another wavevector.", "These masses can depend strongly on the U, and with the same U two codes differed by a quarter in one of our tests. Real carriers in such a crystal may hop as small polarons, which are left out.", "The remaining notes are on the crystal's structure and ground state.", "In our tests on oxides, the gap in r²SCAN with a U missed measured ones by 0.5 eV on average, and was about as often too wide as too narrow.", "r²SCAN+U can choose the wrong magnetic order, or give one to a crystal that really has none."], "caution": "Some of these results are doubtful; see the notes after them.", "structure": {"cell": {"a": 10.766, "b": 10.693, "c": 7.545, "beta": 90.01}, "sites": [["Sr", "2a", 0, 0, 0], ["Sr", "2a", 0.0001, 0, 0.4978], ["Sr", "2a", 0.5023, 0, 0.4974], ["Sr", "4b", 0.249, 0.2519, 0.4974], ["Ca", "2a", 0.5002, 0, 1.0001], ["Ca", "4b", 0.2512, 0.2521, 1.0003], ["Mn", "2a", 0.2508, 0, 0.246], ["Mn", "2a", 0.7488, 0, 0.2455], ["Mn", "2a", 0.7488, 0, 0.7517], ["Mn", "4b", 0.5007, 0.249, 0.2455], ["Mn", "4b", 0.5008, 0.2491, 0.7519], ["Ti", "2a", 0.251, 0, 0.7525], ["O", "2a", 0.2307, 0, 0.0027], ["O", "2a", 0.2701, 0, 0.494], ["O", "2a", 0.7226, 0, 0.9986], ["O", "2a", 0.769, 0, 0.4981], ["O", "4b", 0.0295, 0.2511, 0.9988], ["O", "4b", 0.1233, 0.127, 0.7314], ["O", "4b", 0.1244, 0.3756, 0.2666], ["O", "4b", 0.1253, 0.1253, 0.268], ["O", "4b", 0.1245, 0.3756, 0.7294], ["O", "4b", 0.3718, 0.3723, 0.2211], ["O", "4b", 0.3718, 0.3724, 0.7763], ["O", "4b", 0.3761, 0.125, 0.214], ["O", "4b", 0.3781, 0.1268, 0.7778], ["O", "4b", 0.4802, 0.2489, 0.4976]], "relaxed_in": "r²SCAN+U (U = 1.7 eV on Mn and 1.4 eV on Ti)", "starting_structure": "a calculated one from the Alexandria database"}, "values": {"electron_mass_mₑ": 0.48, "electron_masses_by_direction_mₑ": {"along c": 0.36, "along a": 0.57, "along b": 0.59}, "electron_density_of_states_mass_mₑ": 1.7, "effective_density_of_conduction_states_at_300_K_per_cm3": 5.6e+19, "distance_to_the_next_conduction_band_of_its_spin_eV": 0.0, "distance_to_the_conduction_bottom_of_the_other_spin_eV": 0.0, "hole_mass_mₑ": 1.7, "hole_masses_by_direction_mₑ": {"along b": 1.1, "along a": 1.2, "along c": "over 50"}, "hole_density_of_states_mass_mₑ": 2.4, "effective_density_of_valence_states_at_300_K_per_cm3": 9.6e+19, "distance_to_the_next_valence_band_of_its_spin_eV": 0.02, "distance_to_the_valence_top_of_the_other_spin_eV": 0.05}, "ground_state": {"method": "r²SCAN+U", "program": "dft", "energy_above_hull_meV_per_atom": 38, "magnetic_order": "ferrimagnetic", "kind_of_order_is_decided_in_this_method": false}, "notes_on_the_results": {"notes": ["Holes: 1.09 mₑ along b, 1.16 along a and 71 along c, with a harmonic mean of 1.67. Their density-of-states mass, that of one band with both spins which would hold as many carriers as all their valleys do, is 2.45 mₑ. At the edge's own wavevector, the next band of its spin lies 0.07 eV lower. Among the states within 0.1 eV of the edge, that vertical distance falls to about 0.02 eV. The other spin's edge lies about 0.05 eV lower.", "The gap of these bands, 0.98 eV, is well under HSE06's, 2.01, but HSE06 can overstate the gaps of such compounds, so either may be the nearer.", "The remaining notes are on the crystal's structure and ground state.", "The magnetic order is undecided, since the lowest states are too close to rank with confidence.", "In rougher runs, whose k-points may differ, another magnetic order lies only 1.9 meV per Mn above the one that is given, and has a gap in r²SCAN+U that is about 0.3 eV narrower."]}, "run_times": {"this_property": ["r²SCAN+U single point with band energies, 8 runs (40 atoms, 96 k-points, spin-polarised): from 2.3 min (bands at 44 k-points) to 5.7 min (bands at 160 k-points) on 16 vCPUs, summing to 32 min.", "BoltzTraP2, band interpolation and Boltzmann transport (40 atoms, 29 bands, 788 irreducible k-points): 25 s on 4 vCPUs (AMD EPYC).", "Together these used 8.5 vCPU-hours."]}}